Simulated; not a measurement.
{"formula": "Mn3V2O8", "space_group": "Cmce", "property": "infrared spectrum", "method": {"name": "r²SCAN+U (U = 1.7 eV on Mn and 1 eV on V), from the harmonic vibrations at Γ and the Born charges, with those charges from Berry phases, and with the electronic permittivity in HSE06", "program": "dft", "known_error": "In our tests of r²SCAN on 200 measured infrared and Raman lines of 41 crystals, half of the frequencies were within 1.6% and nine in ten within 7%, soft ones worst, but no intensity was compared with a measurement; none of those tests was on a magnet."}, "notes": ["In our tests HSE06's electronic permittivity was 5% below the measured one in MnO, and 7 to 25% below PBEsol+U's in four oxides.", "By symmetry, the optical modes are 10Ag + 8B1g + 7B2g + 11B3g, seen in Raman spectra alone; 12B1u + 11B2u + 8B3u, seen in infrared spectra alone; and 8Au, seen in neither.", "The lines are at their harmonic, transverse frequencies. Stability away from Γ wasn't calculated. Intensities are areas, averaged over directions and for a mole of the formula as it's written. A relative one has the largest as 100, and is null where symmetry forbids the line. Brackets give the direction of the field that is absorbed. Only the main shares of the kinetic energy are given. A line with no motion named may still stretch bonds.", "The remaining notes are on the crystal's structure and ground state.", "A non-collinear magnetic order, of which none was calculated, may be lower.", "In our tests on oxides of divalent Mn or Ni, the gap in r²SCAN with a U was mostly too narrow, by up to 1.8 eV.", "r²SCAN+U can choose the wrong magnetic order, or give one to a crystal that really has none."], "caution": "Some of these results are doubtful; see the notes after them.", "structure": {"cell": {"a": 6.223, "b": 11.736, "c": 8.473}, "sites": [["Mn", "4a", 0, 0, 0], ["Mn", "8e", 0.25, 0.1365, 0.25], ["V", "8f", 0, 0.121, 0.6188], ["O", "8f", 0, 0.0018, 0.7499], ["O", "8f", 0, 0.2466, 0.7235], ["O", "16g", 0.2239, 0.1173, 0.5027]], "relaxed_in": "r²SCAN+U (U = 1.7 eV on Mn and 1 eV on V)", "starting_structure": "a measured one from the Crystallography Open Database"}, "values": {"infrared_active_lines": 31, "strongest_line_cm-1": 783, "its_intensity_km_per_mol": 2390, "total_intensity_km_per_mol": 11118, "highest_polar_longitudinal_frequency_cm-1": 902, "lines": [{"frequency_cm-1": 108, "symmetry": "Ag", "relative_intensity": null, "raman_active": true, "kinetic_energy": "Mn 52%, O 25%, V 23%"}, {"frequency_cm-1": 110, "symmetry": "B1u (∥ c)", "relative_intensity": 0, "raman_active": false, "kinetic_energy": "Mn 88%"}, {"frequency_cm-1": 110, "symmetry": "B1g", "relative_intensity": null, "raman_active": true, "kinetic_energy": "Mn 62%, O 24%"}, {"frequency_cm-1": 112, "symmetry": "B3u (∥ a)", "relative_intensity": 0, "raman_active": false, "kinetic_energy": "Mn 88%"}, {"frequency_cm-1": 121, "symmetry": "Au", "relative_intensity": null, "raman_active": false, "kinetic_energy": "Mn 72%"}, {"frequency_cm-1": 123, "symmetry": "B2g", "relative_intensity": null, "raman_active": true, "kinetic_energy": "Mn 61%, O 20%, V 19%"}, {"frequency_cm-1": 127, "symmetry": "Au", "relative_intensity": null, "raman_active": false, "kinetic_energy": "Mn 65%, O 18%, V 17%"}, {"frequency_cm-1": 133, "symmetry": "B2u (∥ b)", "relative_intensity": 0, "raman_active": false, "kinetic_energy": "Mn 78%, O 19%"}, {"frequency_cm-1": 139, "symmetry": "B1g", "relative_intensity": null, "raman_active": true, "kinetic_energy": "Mn 84%"}, {"frequency_cm-1": 142, "symmetry": "B1g", "relative_intensity": null, "raman_active": true, "kinetic_energy": "O 54%, V 28%, Mn 18%"}, {"frequency_cm-1": 162, "symmetry": "B1u (∥ c)", "relative_intensity": 0, "raman_active": false, "kinetic_energy": "O 39%, V 37%, Mn 24%", "motion": "shifts VO₄ groups"}, {"frequency_cm-1": 162, "symmetry": "B3g", "relative_intensity": null, "raman_active": true, "kinetic_energy": "Mn 60%, V 20%, O 20%"}, {"frequency_cm-1": 163, "symmetry": "B2g", "relative_intensity": null, "raman_active": true, "kinetic_energy": "O 50%, V 26%, Mn 24%"}, {"frequency_cm-1": 171, "symmetry": "B3u (∥ a)", "relative_intensity": 6, "raman_active": false, "kinetic_energy": "Mn 62%, O 21%, V 16%"}, {"frequency_cm-1": 174, "symmetry": "B2u (∥ b)", "relative_intensity": 1, "raman_active": false, "kinetic_energy": "Mn 42%, V 32%, O 26%"}, {"frequency_cm-1": 179, "symmetry": "Ag", "relative_intensity": null, "raman_active": true, "kinetic_energy": "O 49%, V 44%", "motion": "shifts VO₄ groups"}, {"frequency_cm-1": 191, "symmetry": "B1u (∥ c)", "relative_intensity": 4, "raman_active": false, "kinetic_energy": "Mn 57%, O 39%"}, {"frequency_cm-1": 193, "symmetry": "B3g", "relative_intensity": null, "raman_active": true, "kinetic_energy": "V 40%, Mn 33%, O 27%", "motion": "shifts VO₄ groups"}, {"frequency_cm-1": 198, "symmetry": "B3u (∥ a)", "relative_intensity": 21, "raman_active": false, "kinetic_energy": "Mn 79%, O 20%"}, {"frequency_cm-1": 199, "symmetry": "B2u (∥ b)", "relative_intensity": 6, "raman_active": false, "kinetic_energy": "Mn 43%, O 38%, V 19%"}, {"frequency_cm-1": 209, "symmetry": "B3g", "relative_intensity": null, "raman_active": true, "kinetic_energy": "O 76%, Mn 17%"}, {"frequency_cm-1": 210, "symmetry": "Au", "relative_intensity": null, "raman_active": false, "kinetic_energy": "Mn 44%, O 40%, V 16%"}, {"frequency_cm-1": 226, "symmetry": "B1u (∥ c)", "relative_intensity": 19, "raman_active": false, "kinetic_energy": "Mn 69%, O 19%"}, {"frequency_cm-1": 234, "symmetry": "B2g", "relative_intensity": null, "raman_active": true, "kinetic_energy": "O 95%", "motion": "turns VO₄ groups"}, {"frequency_cm-1": 237, "symmetry": "B1g", "relative_intensity": null, "raman_active": true, "kinetic_energy": "O 96%", "motion": "turns VO₄ groups"}, {"frequency_cm-1": 239, "symmetry": "B3g", "relative_intensity": null, "raman_active": true, "kinetic_energy": "V 34%, O 33%, Mn 32%"}, {"frequency_cm-1": 250, "symmetry": "Ag", "relative_intensity": null, "raman_active": true, "kinetic_energy": "O 63%, V 29%"}, {"frequency_cm-1": 250, "symmetry": "B2u (∥ b)", "relative_intensity": 26, "raman_active": false, "kinetic_energy": "Mn 60%, O 36%"}, {"frequency_cm-1": 257, "symmetry": "B2g", "relative_intensity": null, "raman_active": true, "kinetic_energy": "O 83%"}, {"frequency_cm-1": 269, "symmetry": "B1u (∥ c)", "relative_intensity": 0, "raman_active": false, "kinetic_energy": "Mn 51%, O 41%"}, {"frequency_cm-1": 276, "symmetry": "B3u (∥ a)", "relative_intensity": 0, "raman_active": false, "kinetic_energy": "O 86%", "motion": "turns VO₄ groups"}, {"frequency_cm-1": 280, "symmetry": "B1g", "relative_intensity": null, "raman_active": true, "kinetic_energy": "O 80%, Mn 18%", "motion": "stretches Mn–O"}, {"frequency_cm-1": 283, "symmetry": "B2u (∥ b)", "relative_intensity": 6, "raman_active": false, "kinetic_energy": "O 70%, Mn 17%", "motion": "stretches Mn–O"}, {"frequency_cm-1": 284, "symmetry": "Ag", "relative_intensity": null, "raman_active": true, "kinetic_energy": "O 55%, Mn 30%", "motion": "stretches Mn–O"}, {"frequency_cm-1": 285, "symmetry": "Au", "relative_intensity": null, "raman_active": false, "kinetic_energy": "O 77%", "motion": "turns VO₄ groups"}, {"frequency_cm-1": 298, "symmetry": "B3u (∥ a)", "relative_intensity": 5, "raman_active": false, "kinetic_energy": "O 83%", "motion": "turns VO₄ groups"}, {"frequency_cm-1": 302, "symmetry": "B1u (∥ c)", "relative_intensity": 1, "raman_active": false, "kinetic_energy": "Mn 46%, O 41%", "motion": "stretches Mn–O"}, {"frequency_cm-1": 302, "symmetry": "B3g", "relative_intensity": null, "raman_active": true, "kinetic_energy": "Mn 47%, O 37%, V 16%", "motion": "stretches Mn–O"}, {"frequency_cm-1": 307, "symmetry": "Au", "relative_intensity": null, "raman_active": false, "kinetic_energy": "O 94%", "motion": "turns VO₄ groups"}, {"frequency_cm-1": 314, "symmetry": "B1u (∥ c)", "relative_intensity": 3, "raman_active": false, "kinetic_energy": "O 79%, V 17%", "motion": "bends VO₄ groups"}, {"frequency_cm-1": 319, "symmetry": "B2u (∥ b)", "relative_intensity": 0, "raman_active": false, "kinetic_energy": "O 74%, V 19%", "motion": "bends VO₄ groups"}, {"frequency_cm-1": 321, "symmetry": "Ag", "relative_intensity": null, "raman_active": true, "kinetic_energy": "O 99%", "motion": "bends VO₄ groups"}, {"frequency_cm-1": 333, "symmetry": "B1g", "relative_intensity": null, "raman_active": true, "kinetic_energy": "O 85%", "motion": "bends VO₄ groups"}, {"frequency_cm-1": 333, "symmetry": "B1u (∥ c)", "relative_intensity": 10, "raman_active": false, "kinetic_energy": "O 76%", "motion": "bends VO₄ groups"}, {"frequency_cm-1": 348, "symmetry": "B3g", "relative_intensity": null, "raman_active": true, "kinetic_energy": "O 95%", "motion": "bends VO₄ groups"}, {"frequency_cm-1": 349, "symmetry": "B3u (∥ a)", "relative_intensity": 4, "raman_active": false, "kinetic_energy": "O 93%", "motion": "bends VO₄ groups"}, {"frequency_cm-1": 378, "symmetry": "B3g", "relative_intensity": null, "raman_active": true, "kinetic_energy": "O 90%", "motion": "bends VO₄ groups"}, {"frequency_cm-1": 384, "symmetry": "Au", "relative_intensity": null, "raman_active": false, "kinetic_energy": "O 100%", "motion": "bends VO₄ groups"}, {"frequency_cm-1": 388, "symmetry": "Ag", "relative_intensity": null, "raman_active": true, "kinetic_energy": "O 96%", "motion": "bends VO₄ groups"}, {"frequency_cm-1": 392, "symmetry": "B2u (∥ b)", "relative_intensity": 0, "raman_active": false, "kinetic_energy": "O 87%", "motion": "bends VO₄ groups"}, {"frequency_cm-1": 398, "symmetry": "B1g", "relative_intensity": null, "raman_active": true, "kinetic_energy": "O 89%", "motion": "bends VO₄ groups"}, {"frequency_cm-1": 407, "symmetry": "B3u (∥ a)", "relative_intensity": 6, "raman_active": false, "kinetic_energy": "O 88%", "motion": "bends VO₄ groups"}, {"frequency_cm-1": 409, "symmetry": "B2u (∥ b)", "relative_intensity": 0, "raman_active": false, "kinetic_energy": "O 85%", "motion": "bends VO₄ groups"}, {"frequency_cm-1": 412, "symmetry": "B2g", "relative_intensity": null, "raman_active": true, "kinetic_energy": "O 92%", "motion": "bends VO₄ groups"}, {"frequency_cm-1": 428, "symmetry": "B1u (∥ c)", "relative_intensity": 0, "raman_active": false, "kinetic_energy": "O 94%", "motion": "bends VO₄ groups"}, {"frequency_cm-1": 431, "symmetry": "B3g", "relative_intensity": null, "raman_active": true, "kinetic_energy": "O 89%", "motion": "bends VO₄ groups"}, {"frequency_cm-1": 432, "symmetry": "Ag", "relative_intensity": null, "raman_active": true, "kinetic_energy": "O 91%", "motion": "bends VO₄ groups"}, {"frequency_cm-1": 438, "symmetry": "B2g", "relative_intensity": null, "raman_active": true, "kinetic_energy": "O 96%", "motion": "bends VO₄ groups"}, {"frequency_cm-1": 455, "symmetry": "Au", "relative_intensity": null, "raman_active": false, "kinetic_energy": "O 93%", "motion": "bends VO₄ groups"}, {"frequency_cm-1": 658, "symmetry": "Ag", "relative_intensity": null, "raman_active": true, "kinetic_energy": "O 63%, V 37%", "motion": "stretches V–O antisymmetrically"}, {"frequency_cm-1": 659, "symmetry": "B1u (∥ c)", "relative_intensity": 69, "raman_active": false, "kinetic_energy": "O 65%, V 34%", "motion": "stretches V–O antisymmetrically"}, {"frequency_cm-1": 668, "symmetry": "B2u (∥ b)", "relative_intensity": 86, "raman_active": false, "kinetic_energy": "O 68%, V 32%", "motion": "stretches V–O antisymmetrically"}, {"frequency_cm-1": 696, "symmetry": "B3g", "relative_intensity": null, "raman_active": true, "kinetic_energy": "O 77%, V 22%", "motion": "stretches V–O"}, {"frequency_cm-1": 767, "symmetry": "B1g", "relative_intensity": null, "raman_active": true, "kinetic_energy": "O 64%, V 36%", "motion": "stretches V–O antisymmetrically"}, {"frequency_cm-1": 783, "symmetry": "B3u (∥ a)", "relative_intensity": 100, "raman_active": false, "kinetic_energy": "O 64%, V 36%", "motion": "stretches V–O antisymmetrically"}, {"frequency_cm-1": 784, "symmetry": "B1u (∥ c)", "relative_intensity": 32, "raman_active": false, "kinetic_energy": "O 70%, V 30%", "motion": "stretches V–O antisymmetrically"}, {"frequency_cm-1": 787, "symmetry": "B2g", "relative_intensity": null, "raman_active": true, "kinetic_energy": "O 63%, V 37%", "motion": "stretches V–O antisymmetrically"}, {"frequency_cm-1": 787, "symmetry": "Ag", "relative_intensity": null, "raman_active": true, "kinetic_energy": "O 65%, V 35%", "motion": "stretches V–O antisymmetrically"}, {"frequency_cm-1": 801, "symmetry": "Au", "relative_intensity": null, "raman_active": false, "kinetic_energy": "O 63%, V 36%", "motion": "stretches V–O antisymmetrically"}, {"frequency_cm-1": 807, "symmetry": "B2u (∥ b)", "relative_intensity": 27, "raman_active": false, "kinetic_energy": "O 93%", "motion": "stretches V–O"}, {"frequency_cm-1": 809, "symmetry": "B3g", "relative_intensity": null, "raman_active": true, "kinetic_energy": "O 74%, V 26%", "motion": "stretches V–O antisymmetrically"}, {"frequency_cm-1": 812, "symmetry": "B1u (∥ c)", "relative_intensity": 20, "raman_active": false, "kinetic_energy": "O 93%", "motion": "stretches V–O"}, {"frequency_cm-1": 815, "symmetry": "Ag", "relative_intensity": null, "raman_active": true, "kinetic_energy": "O 95%", "motion": "stretches V–O"}, {"frequency_cm-1": 827, "symmetry": "B3g", "relative_intensity": null, "raman_active": true, "kinetic_energy": "O 83%, V 17%", "motion": "stretches V–O"}, {"frequency_cm-1": 860, "symmetry": "B2u (∥ b)", "relative_intensity": 11, "raman_active": false, "kinetic_energy": "O 72%, V 27%", "motion": "stretches V–O antisymmetrically"}]}, "ground_state": {"method": "r²SCAN+U", "program": "dft", "energy_above_hull_meV_per_atom": 0, "magnetic_order": "ferrimagnetic", "kind_of_order_is_decided_in_this_method": false}, "notes_on_the_results": {"notes": ["The second strongest line, at 668 cm⁻¹, is 86% as strong as the strongest, so a small error could make them change places.", "The Born charges, as means over directions and each element's atoms, are 2.72 for Mn, 3.84 for V and −1.98 for O.", "The remaining notes are on the crystal's structure and ground state.", "The magnetic order is undecided, since the lowest states are too close to rank with confidence.", "The gap depends on the order: in r²SCAN+U and on the same k-points, another state, with opposed spins and no net moment, has a gap that is 0.27 eV wider."]}, "run_times": {"this_property": ["r²SCAN+U finite-difference Γ-point phonons with their ground state (26 atoms, 72 k-points, spin-polarised): 13 min on 16 vCPUs (AMD EPYC).", "r²SCAN+U single point with Berry-phase polarisation, 24 runs (26 atoms, 100 k-points, spin-polarised): 90 s to 4.4 min each on 16 vCPUs, summing to 66 min.", "HSE06 single point (26 atoms, 3×3×3 k-mesh, spin-polarised): 56 s on 16 vCPUs (Intel Xeon).", "HSE06 DFPT permittivity and Born charges with their ground state (26 atoms, 3×3×3 k-mesh, spin-polarised): 12 min on 32 vCPUs (AMD EPYC).", "Together these used 28 vCPU-hours."]}}